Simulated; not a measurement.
{"formula": "Ti5Fe4Pd", "space_group": "P4/mmm", "property": "altermagnetism and spin splitting", "method": {"name": "r²SCAN", "program": "dft", "known_error": "Its classing of a given order agreed with a second analysis for all 137 antiferromagnets in our tests, so it is as sure as the calculated order and structure."}, "notes": ["The remaining notes are on the crystal's structure and ground state.", "r²SCAN puts the magnetic metals Cr, Fe and Co too low in energy beside many of their compounds, so one that has been made can seem unstable, most of all where that element is among its competing phases.", "r²SCAN can give a metal moments that are too large, or that the real one lacks, and can choose the wrong order."], "caution": "The crystal's structure or ground state is in some doubt; see the notes after the results.", "values": {"is_altermagnet": false, "largest_spin_moment_within_a_sphere_μB": 1.8}, "structure": {"cell": {"a": 2.996, "c": 15.407}, "sites": [["Ti", "1a", 0, 0, 0], ["Ti", "2g", 0, 0, 0.1935], ["Ti", "2g", 0, 0, 0.3853], ["Fe", "2h", 0.5, 0.5, 0.0977], ["Fe", "2h", 0.5, 0.5, 0.2946], ["Pd", "1d", 0.5, 0.5, 0.5]], "relaxed_in": "r²SCAN", "starting_structure": "a calculated one from the Alexandria database"}, "ground_state": {"method": "r²SCAN", "program": "dft", "energy_above_hull_meV_per_atom": 9, "magnetic_order": "antiferromagnetic", "kind_of_order_is_decided_in_this_method": false}, "notes_on_the_results": {"notes": ["In the calculated order, spins are parallel out to 6.04 Å, and opposed in all of the Fe2–Fe2 pairs at 6.33 Å and in none at 6.70 Å. An element's sites are numbered as they come in the structure. The real crystal's pattern can be another.", "It isn't an altermagnet, since a translation takes one spin's atoms to the other's, which makes the two spins' bands the same at every k-point. None of the orders that were searched is one.", "The remaining notes are on the crystal's structure and ground state.", "The magnetic order is undecided, since the lowest states are too close to rank with confidence."]}}